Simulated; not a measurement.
{"formula": "Ag3IrBr7", "space_group": "Cm", "property": "Mössbauer parameters", "of": {"nucleus": "193Ir"}, "method": {"name": "r²SCAN+rVV10", "program": "dft", "known_error": "These runs use the DFT code's usual PAW data, as the ground state did."}, "notes": ["The hyperfine field rests on the calculated magnetic order, leaves out its orbital and dipolar parts, which can be as large, and isn't given as a value. It has hardly been tested at this nucleus, and may be several times off.", "Spin–orbit coupling is left out, which can move the gradients at and beside Ir. In our tests it moved some heavy elements' by next to nothing, and Bi's in Bi₂Se₃ by over half.", "The gradients are those of the magnetic state, whose order, uneven filling of the orbitals or slight distortion can give a site a gradient or an asymmetry that the structure's symmetry forbids.", "The remaining notes are on the crystal's structure and ground state.", "Without a U, r²SCAN+rVV10 can turn an insulating oxide or halide with moments into a metal.", "r²SCAN+rVV10 can give a metal moments that are too large, or that the real one lacks, and can choose the wrong order."], "caution": "The crystal's structure or ground state is in some doubt; see the notes after the results.", "values": {"sites": {"Ir": {"isomer_shift_mm_per_s": -1.65, "quadrupole_splitting_mm_per_s": 1.3, "Vzz_1e21_V_per_m2": 8.42, "asymmetry": 0.04, "Vzz_axis": "towards a neighbouring Br", "contact_hyperfine_field_T": null}}}, "structure": {"cell": {"a": 12.181, "b": 7.951, "c": 7.003, "beta": 114.75}, "sites": [["Ag", "2a", 0, 0, 0], ["Ag", "4b", 0.0417, 0.2855, 0.4989], ["Ir", "2a", 0.5357, 0, 0.9932], ["Br", "2a", 0.3897, 0, 0.154], ["Br", "2a", 0.6762, 0, 0.81], ["Br", "2a", 0.9425, 0, 0.3381], ["Br", "4b", 0.1588, 0.2796, 0.238], ["Br", "4b", 0.4142, 0.2224, 0.7448]], "relaxed_in": "r²SCAN+rVV10", "starting_structure": "a calculated one from the Alexandria database"}, "ground_state": {"method": "r²SCAN+rVV10", "program": "dft", "energy_above_hull_meV_per_atom": 56, "magnetic_order": "ferromagnetic", "kind_of_order_is_decided_in_this_method": false}, "notes_on_the_results": {"notes": ["The parameters are for atoms at rest. Velocities are for the γ ray of 73 keV. The splitting has the sign of eQVzz, for the ground level's tabulated quadrupole moment Q of +751 mb (Stone, IAEA, INDC(NDS)-0833, 2021).", "At Ir the calculation gives a contact hyperfine field of −6.2 T, counted as positive along the crystal's net spin moment.", "By Löwdin's projections in the DFT code, Ir's d orbitals hold 7.75 electrons, and dxy + dx²−y² − (dxz + dyz)/2 − dz² is +0.06, with z along the axis of Vzz. These counts move charge from anions to cations, so they compare only between sites with like neighbours, and to about 0.03 electron. A positive imbalance makes Vzz more positive, but uneven p orbitals, which aren't counted, often outweigh it.", "The isomer shift is against Ir metal, from the density at the nucleus by a straight line that is fitted to the measured shifts of 7 sites. So few sites make the known error itself unsure, and five of them are complex ions, which we calculated in salts of our own choice.", "The remaining notes are on the crystal's structure and ground state.", "The magnetic order is undecided, since a rougher run with opposed spins, which are slight within the atomic spheres, ended near or below parallel spins and wasn't followed up.", "The ground state's Fermi level lies about 0.3 eV below a gap of about 1.5 eV, with 1 hole between them for every 11 atoms.", "Spin–orbit coupling takes the ground state's density of states at the Fermi level from 0.31 to 0.43 per eV per atom."]}, "run_times": {"this_property": ["r²SCAN+rVV10 single point with electric field gradients (11 atoms, 648 k-points, spin-polarised): 2.1 min on 16 vCPUs (Intel Xeon).", "r²SCAN+rVV10 single point with electric field gradients on a coarser k-mesh as a check (11 atoms, 294 k-points, spin-polarised): 48 s on 16 vCPUs (Intel Xeon).", "r²SCAN+rVV10 single point (11 atoms, 294 k-points, spin-polarised): 1.8 min on 16 vCPUs (Intel Xeon).", "Together these used 76 vCPU-minutes."]}}